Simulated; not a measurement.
{"formula": "HgZnSeS", "space_group": "R3m", "property": "refractive index and optical absorption", "method": {"name": "r²SCAN+rVV10 by independent particles, moved to HSE06's gap, without excitons, local fields, phonons or spin–orbit coupling", "program": "dft", "known_error": "In our tests on 54 crystals with direct gaps over 1.2 eV, it missed the refractive index measured below the gap by 3% on average, while Abbe numbers were about a quarter too high, and absorption near the edge was often only half the measured."}, "notes": ["The onsets share the error of HSE06's gap. In our tests on 150 semiconductors to which it gave 1 to 4 eV, HSE06 missed the measured gap by 0.3 eV on average, and was up to about 1 eV too narrow in ionic ones.", "The remaining notes are on the crystal's structure and ground state.", "Without spin–orbit coupling, a narrow gap in r²SCAN+rVV10 of a compound of Sb, Te, Hg or Tl can be too wide as well as too narrow."], "caution": "Some of these results are doubtful; see the notes after them.", "structure": {"cell": {"a": 4.069, "c": 20.016}, "sites": [["Hg", "3a", 0, 0, 0], ["Zn", "3a", 0, 0, 0.4971], ["Se", "3a", 0, 0, 0.8687], ["S", "3a", 0, 0, 0.3819]], "relaxed_in": "r²SCAN+rVV10", "starting_structure": "a calculated one from the Alexandria database"}, "values": {"refractive_index_at_long_wavelengths": 2.68, "electronic_permittivity": 7.17, "refractive_index_at_589_nm": 2.82, "refractive_index_at_589_nm_by_polarisation": {"across c": 2.77, "along c": 2.93}, "birefringence_at_long_wavelengths": 0.075, "birefringence_at_589_nm": 0.155, "abbe_number": null, "onset_of_direct_absorption_at_1_per_μm_eV": 1.27, "onset_above_band_gap_eV": 0.04, "onset_of_direct_absorption_at_10_per_μm_eV": 2.58, "direct_absorption_at_589_nm_per_μm": 7.2, "efficiency_of_an_ideal_solar_cell_0.5_μm_thick_by_direct_absorption_percent": 31.5}, "ground_state": {"method": "r²SCAN+rVV10", "program": "dft", "energy_above_hull_meV_per_atom": 84, "magnetic_order": "none"}, "notes_on_the_results": {"notes": ["Every transition is moved up by 0.62 eV, which makes the least direct gap 1.23 eV, as in HSE06. That is also its band gap.", "The transition across r²SCAN+rVV10's least direct gap, at Γ, is allowed: its Kane energy 2|p|²/m is 5.64 eV, as a mean over polarisations (8.5 across c and 0.00 along c). That is summed over the 2 transitions within about 0.03 eV of the lowest. Another strong transition lies only 0.15 eV higher, and isn't counted.", "Some polarisation reaches 1 per μm at 1.25 eV, and at 1.39 eV all of them do, a spread of 0.14 eV. By axis, it is first reached at 1.25 eV across c and 1.39 eV along c.", "Up to 8 eV, the mean ε₂, smoothed, has peaks of 6.2 at 3.9 eV and 12 at 6.6 eV.", "Light of 589 nm lies above the direct gap, so the index there is the real part of a complex one, which we haven't tested and which can change fast with the wavelength. The mean index rises by 0.0028 from 656 to 486 nm, for an Abbe number of 646.6, which doesn't count, since the crystal absorbs at or near those wavelengths.", "Sunlight (AM1.5G) offers 38.4 mA/cm² above the band gap of 1.23 eV, of which a film 500 nm thick on a mirror, with no reflection at its front, absorbs 36.5. With only the radiative loss of a perfect absorber with that gap, a film's efficiency would be 31.5%. That is as uncertain as the absorption near the edge.", "The shift exceeds the gap that it corrects, so the strength of the absorption near the edge is uncertain. If p, d or f levels of Hg form a band edge, spin–orbit coupling mixes them, which can shrink the spread between polarisations.", "Spin–orbit coupling, which is left out, narrows the least direct gap by 0.05 eV, and may move the onsets by as much."]}, "run_times": {"this_property": ["HSE06 single point (4 atoms, 196 k-points): 11 s on 16 vCPUs (AMD EPYC).", "r²SCAN+rVV10 single point with independent-particle optics, 2 runs (4 atoms, 392 k-points): 18 s (1 k-point for the optics, 7 empty bands) and 2.1 min (19 empty bands) on 4 vCPUs (AMD EPYC).", "Together these used 13 vCPU-minutes."]}}